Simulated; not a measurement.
{"formula": "CuCr3O8", "space_group": "C2/m", "property": "magnetic ground state among collinear orders", "method": {"name": "r²SCAN+U (U = 1 eV on Cr)", "program": "dft", "known_error": "On oxides and halides with a U in our tests, it told rightly whether a magnet has a net moment or is an antiferromagnet in 158 of 184, missed measured ordered moments by 0.3 μB on average, and gave an order to 10 of 11 that really have none. Its competing phases and elements may have used any of our builds. Put on one zero, their energies agreed within 0.13 meV per atom in nine of ten, but about one magnetic run in fifty ended in another state."}, "notes": ["The moments are spins alone, and a site's is that within a sphere whose radius is about 0.4 of its atom's shortest bond.", "A label such as Cr1 counts that element's sites, in the structure's order.", "r²SCAN binds monovalent Cu in oxides too weakly against divalent Cu and the metal, by about 0.1 eV for each Cu atom in our test against measurement. So it makes Cu₂O unstable against CuO and Cu, though the real one is stable.", "In our tests on oxides, the gap in r²SCAN with a U missed measured ones by 0.5 eV on average, and was about as often too wide as too narrow."], "caution": "Some of these results are doubtful; see the notes after them.", "values": {"magnetic_order": "ferromagnetic", "kind_of_order_is_decided_in_this_method": true, "net_moment_μB_per_formula_unit": 3.0, "magnetisation_T": 0.25, "site_moments_μB": {"Cu": -0.2, "Cr1": 2.35, "Cr2": 0.24, "O1": -0.04, "O2": -0.06}, "list_of_orders": [{"order": "parallel spins", "energy_meV_per_magnetic_atom": 0}, {"order": "spins opposed in 1/4 of the Cr1–Cr1 pairs at 4.92 Å and none at 6.29 Å", "energy_meV_per_magnetic_atom": 2.9}, {"order": "spins opposed in half of the Cr1–Cr1 pairs at 4.92 Å and none at 6.29 Å", "energy_meV_per_magnetic_atom": 4.7}, {"order": "spins opposed in none of the Cr1–Cr1 pairs at 4.92 Å and all at 6.29 Å", "energy_meV_per_magnetic_atom": 6.9}, {"order": "spins opposed in all of the Cr1–Cr1 pairs at 4.92 Å and none at 6.29 Å", "energy_meV_per_magnetic_atom": 17.8}]}, "structure": {"cell": {"a": 8.155, "b": 5.496, "c": 6.291, "beta": 92.81}, "sites": [["Cu", "2a", 0, 0, 0], ["Cr", "2c", 0, 0, 0.5], ["Cr", "4i", 0.3535, 0, 0.2625], ["O", "4i", 0.2377, 0, 0.0469], ["O", "4i", 0.2351, 0, 0.4656], ["O", "8j", 0.0294, 0.2446, 0.7308]], "relaxed_in": "r²SCAN+U (U = 1 eV on Cr)", "starting_structure": "a calculated one from the Alexandria database"}, "ground_state": {"method": "r²SCAN+U", "program": "dft", "energy_above_hull_meV_per_atom": 41}, "notes_on_the_results": {"notes": ["By their coarse meshes of k-points, the list's energies can be several meV off.", "This is the lowest state found from 13 collinear starts. The list's distances and energies, per magnetic atom, are from rougher runs with fewer k-points, on the structure relaxed from parallel spins. With the two compared states relaxed and with the full k-points, the best other state of short period lies 4.4 meV per magnetic atom higher. An order that turns over less often, as with two layers up and two down, lies closer to parallel spins, at +2.9 meV per magnetic atom with the full k-points, but isn't counted as the best other state. The list leaves out further states, from +7.3 up. The atoms that count as magnetic here are 1/3 of the Cr.", "The electrons with a U may settle in several states, and this is the lowest that a search found in this cell."]}}